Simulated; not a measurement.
{"formula": "CaIn2P2", "space_group": "R-3m", "property": "relaxed structure and formation energy", "method": {"name": "r²SCAN+rVV10", "program": "dft", "known_error": "On compounds with a large volume per atom in our tests, it missed measured formation enthalpies by 0.06 eV per atom and volumes by 1.7% on average. Its competing phases and elements may have used any of our builds. Put on one zero, their energies agreed within 0.13 meV per atom in nine of ten, but about one magnetic run in fifty ended in another state."}, "notes": ["A learned potential took the relaxation's first steps, and DFT finished it. No distortion of lower symmetry was looked for, except any that an order of spins or orbitals brings, so the crystal may be unstable against one.", "The hull is built from a list of measured and predicted phases of these elements, in the same method. Most of those were relaxed by a learned potential and then loosely by DFT, which in a few left the potential's cell as it was.", "The formation energy is relative to fcc Ca, fcc In and black P (measured enthalpies usually start from red P or else from white P, which lies higher)."], "caution": "Some of these results are doubtful; see the notes after them.", "structure": {"cell": {"a": 4.037, "c": 26.088}, "sites": [["Ca", "3a", 0, 0, 0], ["In", "6c", 0, 0, 0.4468], ["P", "6c", 0, 0, 0.265]], "relaxed_in": "r²SCAN+rVV10", "before_relaxation": {"source": "a calculated one from the Alexandria database", "space_group": "R-3m", "cell": {"a": 4.077, "c": 26.315}, "sites": [["Ca", "3a", 0, 0, 0], ["In", "6c", 0, 0, 0.4465], ["P", "6c", 0, 0, 0.2654]]}}, "values": {"formation_energy_eV_per_atom": -0.768, "energy_above_hull_meV_per_atom": 0, "cohesive_energy_eV_per_atom": 3.69, "band_gap_eV": 0.82, "gap_is_direct": false, "least_direct_gap_eV": 1.02, "density_g_per_cm3": 4.49, "volume_Å3_per_atom": 24.54, "magnetic_order": "none", "dimensions_of_bonding": 3, "is_polar": false, "nearest_neighbours_Å": {"In–P": 2.61, "Ca–P": 2.93}, "neighbours": {"Ca": "6 P at 2.93 Å [CaP₆ octahedron, angles 87 to 93°]", "In": "3 P at 2.61 Å and 1 In at 2.78 Å [InP₃, with angles of 101°]", "P": "3 In at 2.61 Å and 3 Ca at 2.93 Å"}, "shortest_distances_of_other_pairs_Å": {"Ca–In": 3.77}, "lowest_mixture_of_other_formulas": [{"formula": "Ca3In2P4", "space_group": "Pnnm", "share_of_atoms": 0.6, "formation_energy_eV_per_atom": -1.018, "structure_is_by_analogy": true}, {"formula": "InP", "space_group": "F-43m", "share_of_atoms": 0.267, "formation_energy_eV_per_atom": -0.353, "structure_is_from": "the Materials Project"}, {"formula": "In", "share_of_atoms": 0.133}], "energy_above_that_mixture_meV_per_atom": -63}, "measured": ["Measured on CaIn2P2 (P63/mmc): volume 24.39 Å³/atom (90 K, diffraction)."], "notes_on_the_results": {"notes": ["Through its 6 P, Ca shares edges with 6 Ca and 6 In, and corners with 6 In. Through its 3 P, In shares edges with 3 Ca, and corners with 3 Ca and 6 In (In–P–In 101°).", "Another structure of this formula, a measured one (COD 2017323) in space group P6_3/mmc, lies 4 meV per atom below the crystal, which counts as a tie, and has nearly the same volume.", "No moments survive from a start with parallel spins.", "The band gap is indirect, from the zone-boundary point k = (0, 0, 1.5) to the zone-boundary point k = (0.5, 0, 0.5). The least direct gap lies at the zone-boundary point k = (0, 0, 1.5). Here k is in the reciprocal axes of the conventional cell.", "At its size, the gap in r²SCAN+rVV10 is typically 20 to 40% too narrow, by our tests, and can be under half the real one."]}, "run_times": {"relaxation_and_ground_state": ["The learned potential PET-MAD, first guess at the structure, which DFT may not use (5 atoms): 11 s on 4 vCPUs (AMD EPYC).", "r²SCAN+rVV10 single point, 2 runs (5 atoms): 7 s (392 k-points) and 9 s (100 k-points, spin-polarised) on 4 vCPUs (AMD EPYC).", "r²SCAN+rVV10 relaxation (5 atoms, 100 k-points, 6 steps): 10 s on 4 vCPUs (AMD EPYC).", "r²SCAN+rVV10 single point with band energies, 2 runs (5 atoms, 242 k-points): 6 s (bands at 9 k-points) and 11 s (bands at 104 k-points) on 4 vCPUs (AMD EPYC).", "Together these used 3.6 vCPU-minutes."]}}